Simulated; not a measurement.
{"formula": "Pd2As", "space_group": "Cmc2_1", "property": "surface energy and work function", "of": {"face": "(0 1 0)", "termination": "As, with Pd at 0.42 Å and Pd at 0.57 Å beneath it as cut"}, "method": {"name": "r²SCAN on a slab", "program": "dft", "known_error": "In our r²SCAN tests, work functions were 0.2 eV too low on average and up to 0.7 (37 faces of 16 crystals), and five elements' mean surface energies within 21% of measurement; compounds' are untested."}, "notes": ["The surface stress is rough: in our test on one face of a metal, it went from 0.8 to 1.9 N/m with the mesh and the thickness.", "The cut breaks 27.0 Pd–As (2.56 to 2.89 Å) and 9.0 Pd–Pd (2.80 Å) bonds per nm², for the two new faces together.", "The slab is bare and stoichiometric. A learned potential (PET-OMat) chose its cut and starting positions, from which r²SCAN relaxed it. A reconstruction may have been missed, and no other thickness was tried."], "values": {"surface_energy_J_per_m2": 0.97, "work_function_eV": 4.92, "tensile_surface_stress_averaged_over_directions_N_per_m": -0.1, "outer_atoms_move_out_from_slab_middle_A": {"As": -0.23}}, "structure": {"cell": {"a": 3.384, "b": 16.879, "c": 6.575}, "sites": [["Pd", "4a", 0, 0.04, 0], ["Pd", "4a", 0, 0.1677, 0.3727], ["Pd", "4a", 0, 0.3233, 0.5218], ["Pd", "4a", 0, 0.4161, 0.159], ["As", "4a", 0, 0.2016, 0.7533], ["As", "4a", 0, 0.4414, 0.7866]], "relaxed_in": "r²SCAN", "starting_structure": "a measured one from the Crystallography Open Database", "slab": {"atoms": 24, "thickness_A": 16.9, "surface_cell": {"a": 3.38, "b": 6.57, "gamma": 90.0}}}, "ground_state": {"method": "r²SCAN", "program": "dft", "energy_above_hull_meV_per_atom": 1, "magnetic_order": "none"}, "run_times": {"this_property": ["The learned potential PET-OMat, first guess at the structure, which DFT may not use (12 atoms): 9 s on 4 vCPUs (AMD EPYC).", "The learned potential PET-OMat, screening and relaxations of candidate slabs, 3 runs (at most 112 atoms): from 60 s (1 face) to 6.6 min (15 faces) on 16 vCPUs (AMD EPYC), summing to 9.0 min.", "r²SCAN relaxation in a fixed cell, 4 runs (cell with vacuum): from 49 s (24 atoms, 66 k-points, 5 steps) to 3.8 min (84 atoms, 18 k-points, 6 steps) on 16 vCPUs (AMD EPYC), summing to 7.3 min.", "r²SCAN single point, 7 runs: from 52 s (24 atoms, 144 k-points, cell with vacuum) to 4.9 min (84 atoms, 36 k-points, cell with vacuum) on 16 vCPUs (AMD EPYC), summing to 13 min.", "Together these used 7.9 vCPU-hours.", "These runs were for 4 cuts of its faces together."]}}